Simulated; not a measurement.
{"material": "Si₀.₀₃₁₂₅Ge₀.₉₆₈₇₅/Si₀.₂₅Ge₀.₇₅ on Si₀.₂₅Ge₀.₇₅(001)", "family": "junctions of silicon, germanium and tin", "design": {"substrate": "Si0.25Ge0.75", "face": "001", "first": "Si0.03125Ge0.96875", "second": "Si0.25Ge0.75"}, "junction": "Si₀.₀₃₁₂₅Ge₀.₉₆₈₇₅/Si₀.₂₅Ge₀.₇₅ on Si₀.₂₅Ge₀.₇₅(001)", "substrate": "Si0.25Ge0.75", "face": "001", "method": "VASP. Each layer is strained to the substrate's lattice and relaxed in r²SCAN+rVV10. Its band edges are HSE06's, plus the shift that spin–orbit coupling gives the valence edge in r²SCAN. A superlattice of the two, relaxed in r²SCAN, lines them up. An alloy's conduction edge is the centre of its lowest unfolded valley. Its valence edge comes from the centre of its cell's three top levels, split again by the standard three-band formula, with its parents' calculated splitting under this strain and the cell's own strength of spin–orbit coupling.", "check_against_measurements": {"summary": "Against 19 measured junctions on (001), the barrier for holes missed by 0.10 eV on average, which passed narrowly. Most were measured by only one laboratory each, 17 have pure silicon as one side, and only three differ in tin, by up to 10%. The four barriers for electrons all join silicon to alloys with at most 35% germanium, so those in germanium-rich or tin alloys are unchecked, as are junctions of germanium with its tin alloys, the (110) face and the gaps.", "properties": {"barrier for holes": {"bar": "met", "least_change_taken_as_resolved": "0.2 eV"}, "barrier for electrons": {"bar": "missed, with only four measured junctions against the six needed, though those were 0.05 eV off on average", "least_change_taken_as_resolved": "0.2 eV"}}}, "limits": "The atoms are at rest and the interfaces abrupt. Each layer is taken as coherent and uniform, whether or not it could be grown so. This method's gaps are mostly too small, by up to about 0.3 eV in cubic III–V compounds, 0.5 in cubic II–VI ones and 0.9 in ZnO, so it can close a narrow gap that is really open. Against the centre of the top levels in cells of 256 atoms, in r²SCAN without spin–orbit coupling, an alloy's valence edge was mostly within 0.04 eV, but up to 0.12 too low in alloys of very unlike anions, whose highest, partly localised level lay up to 0.18 above it. The small cell also mixes the valleys, so the conduction edge can lie 0.3 eV above the cell's lowest level, and is then uncertain by about 0.1.", "definition": "A barrier is the step in energy that a carrier meets in passing from the first layer into the second, as the mean of the superlattice's two interfaces. For electrons it is the second layer's conduction edge less the first's, and for holes the first layer's valence edge less the second's.", "barriers_eV": {"HSE06": {"electrons": -0.037, "holes": 0.207}, "HSE06 with spin–orbit coupling": {"electrons": -0.037, "holes": 0.223}}, "alignment_as_calculated": "of type II, with electrons in the second layer and holes in the first, whose edges lie 0.70 eV apart, though its smaller barrier is near enough to zero for the method's error to change the type", "first_layer": {"material": "Si0.03125Ge0.96875", "cell": "one special quasirandom structure of 32 atoms", "unstrained_a_by_Vegards_law_A": 5.643, "mean_strain_in_plane_percent": -0.83, "strain_along_growth_axis_percent": 0.6, "mean_tensile_stress_in_plane_GPa": -1.3, "mean_bond_lengths_A": {"Ge–Ge": 2.437, "Si–Ge": 2.401}, "band_gap_eV": {"HSE06": 0.833, "HSE06 with spin–orbit coupling": 0.739}, "HSE06_valleys_above_conduction_edge_eV": {"L": [0.0, 0.0, 0.0, 0.0], "Δ": [0.11, 0.11, 0.24], "Γ": [0.23], "X": [0.29, 0.29, 0.4]}, "splitting_of_top_two_valence_bands_from_its_parents_under_this_strain_eV": 0.071, "small_cells_own_highest_level_above_the_valence_edge_eV": -0.002, "structure_before_relaxing": {"cell_A": [[7.914, 0.0, 0.0], [0.0, 7.914, 0.0], [0.0, 0.0, 11.375]], "symbols": ["Si", "Ge", "Ge", "Ge", "Ge", "Ge", "Ge", "Ge", "Ge", "Ge", "Ge", "Ge", "Ge", "Ge", "Ge", "Ge", "Ge", "Ge", "Ge", "Ge", "Ge", "Ge", "Ge", "Ge", "Ge", "Ge", "Ge", "Ge", "Ge", "Ge", "Ge", "Ge"], "positions_A": [[0.0, 0.0, 0.711], [1.978, 0.0, 2.133], [1.978, 1.978, 3.555], [0.0, 1.978, 4.977], [0.0, 0.0, 6.398], [1.978, 0.0, 7.82], [1.978, 1.978, 9.242], [0.0, 1.978, 10.664], [0.0, 3.957, 0.711], [1.978, 3.957, 2.133], [1.978, 5.935, 3.555], [0.0, 5.935, 4.977], [0.0, 3.957, 6.398], [1.978, 3.957, 7.82], [1.978, 5.935, 9.242], [0.0, 5.935, 10.664], [3.957, 0.0, 0.711], [5.935, 0.0, 2.133], [5.935, 1.978, 3.555], [3.957, 1.978, 4.977], [3.957, 0.0, 6.398], [5.935, 0.0, 7.82], [5.935, 1.978, 9.242], [3.957, 1.978, 10.664], [3.957, 3.957, 0.711], [5.935, 3.957, 2.133], [5.935, 5.935, 3.555], [3.957, 5.935, 4.977], [3.957, 3.957, 6.398], [5.935, 3.957, 7.82], [5.935, 5.935, 9.242], [3.957, 5.935, 10.664]]}, "structure_after_relaxing": {"cell_A": [[7.914, 0.0, 0.0], [0.0, 7.914, 0.0], [0.0, 0.0, 11.354]], "symbols": ["Si", "Ge", "Ge", "Ge", "Ge", "Ge", "Ge", "Ge", "Ge", "Ge", "Ge", "Ge", "Ge", "Ge", "Ge", "Ge", "Ge", "Ge", "Ge", "Ge", "Ge", "Ge", "Ge", "Ge", "Ge", "Ge", "Ge", "Ge", "Ge", "Ge", "Ge", "Ge"], "positions_A": [[0.0, 0.0, 0.71], [1.952, 0.0, 2.107], [1.975, 1.974, 3.543], [-0.0, 1.978, 4.967], [-0.0, -0.0, 6.387], [1.978, 0.0, 7.806], [1.974, 1.975, 9.231], [0.0, 1.952, 10.667], [-0.0, 3.957, 0.711], [1.978, 3.957, 2.13], [1.975, 5.94, 3.543], [0.0, 5.936, 4.967], [0.0, 3.957, 6.386], [1.973, 3.957, 7.811], [1.974, 5.939, 9.231], [0.0, 5.962, 10.667], [3.957, -0.0, 0.709], [5.962, 0.0, 2.107], [5.939, 1.974, 3.543], [3.957, 1.973, 4.962], [3.957, 0.0, 6.388], [5.936, 0.0, 7.806], [5.94, 1.975, 9.231], [3.957, 1.978, 10.643], [3.957, 3.957, 0.71], [5.936, 3.957, 2.13], [5.939, 5.94, 3.543], [3.957, 5.941, 4.962], [3.957, 3.957, 6.387], [5.941, 3.957, 7.811], [5.94, 5.939, 9.231], [3.957, 5.936, 10.643]]}}, "second_layer": {"material": "Si0.25Ge0.75", "cell": "one special quasirandom structure of 32 atoms", "unstrained_a_by_Vegards_law_A": 5.596, "mean_strain_in_plane_percent": 0.0, "strain_along_growth_axis_percent": -0.19, "mean_tensile_stress_in_plane_GPa": 0.2, "mean_bond_lengths_A": {"Ge–Ge": 2.441, "Si–Ge": 2.403, "Si–Si": 2.367}, "band_gap_eV": {"HSE06": 1.003, "HSE06 with spin–orbit coupling": 0.925}, "HSE06_valleys_above_conduction_edge_eV": {"Δ": [0.05, 0.04, 0.0], "X": [0.18, 0.15, 0.09], "L": [0.11, 0.12, 0.1, 0.13], "Γ": [0.69]}, "splitting_of_top_two_valence_bands_from_its_parents_under_this_strain_eV": 0.0, "small_cells_own_highest_level_above_the_valence_edge_eV": 0.003, "structure_before_relaxing": {"cell_A": [[7.914, 0.0, 0.0], [0.0, 7.914, 0.0], [0.0, 0.0, 11.192]], "symbols": ["Ge", "Ge", "Ge", "Ge", "Si", "Ge", "Ge", "Ge", "Ge", "Ge", "Ge", "Ge", "Si", "Si", "Ge", "Ge", "Ge", "Ge", "Ge", "Si", "Ge", "Ge", "Ge", "Ge", "Ge", "Ge", "Si", "Ge", "Si", "Ge", "Si", "Si"], "positions_A": [[0.0, 0.0, 0.7], [1.978, 0.0, 2.098], [1.978, 1.978, 3.498], [0.0, 1.978, 4.896], [0.0, 0.0, 6.296], [1.978, 0.0, 7.694], [1.978, 1.978, 9.094], [0.0, 1.978, 10.492], [0.0, 3.957, 0.7], [1.978, 3.957, 2.098], [1.978, 5.935, 3.498], [0.0, 5.935, 4.896], [0.0, 3.957, 6.296], [1.978, 3.957, 7.694], [1.978, 5.935, 9.094], [0.0, 5.935, 10.492], [3.957, 0.0, 0.7], [5.935, 0.0, 2.098], [5.935, 1.978, 3.498], [3.957, 1.978, 4.896], [3.957, 0.0, 6.296], [5.935, 0.0, 7.694], [5.935, 1.978, 9.094], [3.957, 1.978, 10.492], [3.957, 3.957, 0.7], [5.935, 3.957, 2.098], [5.935, 5.935, 3.498], [3.957, 5.935, 4.896], [3.957, 3.957, 6.296], [5.935, 3.957, 7.694], [5.935, 5.935, 9.094], [3.957, 5.935, 10.492]]}, "structure_after_relaxing": {"cell_A": [[7.914, 0.0, 0.0], [0.0, 7.914, 0.0], [0.0, 0.0, 11.171]], "symbols": ["Ge", "Ge", "Ge", "Ge", "Si", "Ge", "Ge", "Ge", "Ge", "Ge", "Ge", "Ge", "Si", "Si", "Ge", "Ge", "Ge", "Ge", "Ge", "Si", "Ge", "Ge", "Ge", "Ge", "Ge", "Ge", "Si", "Ge", "Si", "Ge", "Si", "Si"], "positions_A": [[-0.004, -0.005, 0.7], [1.989, -0.004, 2.1], [2.006, 1.983, 3.525], [-0.0, 1.983, 4.945], [-0.008, -0.012, 6.29], [1.959, -0.006, 7.651], [1.974, 2.008, 9.035], [-0.0, 1.987, 10.468], [-0.008, 3.963, 0.706], [1.984, 3.962, 2.094], [1.974, 5.932, 3.51], [-0.024, 5.93, 4.917], [0.017, 3.968, 6.311], [1.984, 3.962, 7.631], [2.005, 5.904, 9.051], [-0.023, 5.928, 10.438], [3.963, -0.035, 0.668], [5.927, -0.027, 2.13], [5.909, 1.987, 3.533], [3.957, 2.009, 4.921], [3.965, 0.02, 6.262], [5.955, -0.028, 7.68], [5.94, 1.983, 9.057], [3.958, 1.982, 10.46], [3.967, 3.992, 0.674], [5.931, 3.985, 2.125], [5.938, 5.928, 3.517], [3.979, 5.905, 4.894], [3.938, 3.94, 6.284], [5.928, 3.983, 7.657], [5.91, 5.93, 9.072], [3.979, 5.932, 10.431]]}}, "superlattice_before_relaxing": {"cell_A": [[7.914, 0.0, 0.0], [0.0, 7.914, 0.0], [0.0, 0.0, 33.788]], "symbols": ["Si", "Ge", "Ge", "Ge", "Ge", "Ge", "Ge", "Ge", "Ge", "Ge", "Ge", "Ge", "Ge", "Ge", "Ge", "Ge", "Ge", "Ge", "Ge", "Ge", "Ge", "Ge", "Ge", "Ge", "Ge", "Ge", "Ge", "Ge", "Ge", "Ge", "Ge", "Ge", "Si", "Ge", "Ge", "Ge", "Ge", "Ge", "Ge", "Ge", "Ge", "Ge", "Ge", "Ge", "Ge", "Ge", "Ge", "Ge", "Ge", "Ge", "Ge", "Ge", "Si", "Ge", "Ge", "Ge", "Ge", "Ge", "Ge", "Ge", "Si", "Si", "Ge", "Ge", "Ge", "Ge", "Ge", "Si", "Ge", "Ge", "Ge", "Ge", "Ge", "Ge", "Si", "Ge", "Si", "Ge", "Si", "Si", "Ge", "Ge", "Ge", "Ge", "Ge", "Ge", "Ge", "Ge", "Ge", "Ge", "Ge", "Si", "Ge", "Ge", "Si", "Ge"], "positions_A": [[0.0, 0.0, 0.71], [1.952, 0.0, 2.107], [1.975, 1.974, 3.543], [-0.0, 1.978, 4.967], [7.914, 7.914, 6.387], [1.978, 0.0, 7.806], [1.974, 1.975, 9.231], [-0.0, 1.952, 10.667], [7.914, 3.957, 0.711], [1.978, 3.957, 2.13], [1.975, 5.94, 3.543], [-0.0, 5.936, 4.967], [0.0, 3.957, 6.386], [1.973, 3.957, 7.811], [1.974, 5.939, 9.231], [-0.0, 5.962, 10.667], [3.957, 0.0, 0.709], [5.962, 0.0, 2.107], [5.939, 1.974, 3.543], [3.957, 1.973, 4.962], [3.957, 0.0, 6.388], [5.936, 0.0, 7.806], [5.94, 1.975, 9.231], [3.957, 1.978, 10.643], [3.957, 3.957, 0.71], [5.936, 3.957, 2.13], [5.939, 5.94, 3.543], [3.957, 5.941, 4.962], [3.957, 3.957, 6.387], [5.941, 3.957, 7.811], [5.94, 5.939, 9.231], [3.957, 5.936, 10.643], [0.0, 0.0, 12.064], [1.952, 0.0, 13.461], [1.975, 1.974, 14.897], [-0.0, 1.978, 16.321], [7.914, 3.957, 12.065], [1.978, 3.957, 13.484], [1.975, 5.94, 14.897], [-0.0, 5.936, 16.321], [3.957, 0.0, 12.063], [5.962, 0.0, 13.461], [5.939, 1.974, 14.897], [3.957, 1.973, 16.316], [3.957, 3.957, 12.064], [5.936, 3.957, 13.484], [5.939, 5.94, 14.897], [3.957, 5.941, 16.316], [7.91, 7.909, 17.731], [1.989, 7.91, 19.131], [2.006, 1.983, 20.557], [7.913, 1.983, 21.976], [7.906, 7.902, 23.321], [1.959, 7.908, 24.683], [1.974, 2.008, 26.066], [7.914, 1.987, 27.5], [7.906, 3.963, 17.737], [1.984, 3.962, 19.125], [1.974, 5.932, 20.542], [7.89, 5.93, 21.948], [0.017, 3.968, 23.342], [1.984, 3.962, 24.662], [2.005, 5.904, 26.082], [7.891, 5.928, 27.469], [3.963, 7.879, 17.699], [5.927, 7.887, 19.162], [5.909, 1.987, 20.564], [3.957, 2.009, 21.952], [3.965, 0.02, 23.293], [5.955, 7.886, 24.712], [5.94, 1.983, 26.088], [3.958, 1.982, 27.491], [3.967, 3.992, 17.705], [5.931, 3.985, 19.157], [5.938, 5.928, 20.548], [3.979, 5.905, 21.926], [3.938, 3.94, 23.316], [5.928, 3.983, 24.688], [5.91, 5.93, 26.103], [3.979, 5.932, 27.462], [7.91, 7.909, 28.902], [1.989, 7.91, 30.302], [2.006, 1.983, 31.728], [7.913, 1.983, 33.147], [7.906, 3.963, 28.908], [1.984, 3.962, 30.297], [1.974, 5.932, 31.713], [7.89, 5.93, 33.12], [3.963, 7.879, 28.871], [5.927, 7.887, 30.333], [5.909, 1.987, 31.735], [3.957, 2.009, 33.123], [3.967, 3.992, 28.876], [5.931, 3.985, 30.328], [5.938, 5.928, 31.719], [3.979, 5.905, 33.097]]}, "superlattice_after_relaxing": {"cell_A": [[7.914, 0.0, 0.0], [0.0, 7.914, 0.0], [0.0, 0.0, 33.788]], "symbols": ["Si", "Ge", "Ge", "Ge", "Ge", "Ge", "Ge", "Ge", "Ge", "Ge", "Ge", "Ge", "Ge", "Ge", "Ge", "Ge", "Ge", "Ge", "Ge", "Ge", "Ge", "Ge", "Ge", "Ge", "Ge", "Ge", "Ge", "Ge", "Ge", "Ge", "Ge", "Ge", "Si", "Ge", "Ge", "Ge", "Ge", "Ge", "Ge", "Ge", "Ge", "Ge", "Ge", "Ge", "Ge", "Ge", "Ge", "Ge", "Ge", "Ge", "Ge", "Ge", "Si", "Ge", "Ge", "Ge", "Ge", "Ge", "Ge", "Ge", "Si", "Si", "Ge", "Ge", "Ge", "Ge", "Ge", "Si", "Ge", "Ge", "Ge", "Ge", "Ge", "Ge", "Si", "Ge", "Si", "Ge", "Si", "Si", "Ge", "Ge", "Ge", "Ge", "Ge", "Ge", "Ge", "Ge", "Ge", "Ge", "Ge", "Si", "Ge", "Ge", "Si", "Ge"], "positions_A": [[-0.004, -0.001, 0.724], [1.955, -0.001, 2.105], [1.975, 1.971, 3.542], [0.002, 1.979, 4.97], [7.915, 7.912, 6.386], [1.978, -0.001, 7.806], [1.973, 1.974, 9.23], [0.001, 1.951, 10.666], [7.91, 3.958, 0.724], [1.983, 3.957, 2.133], [1.978, 5.942, 3.543], [0.0, 5.935, 4.965], [0.001, 3.958, 6.387], [1.974, 3.957, 7.812], [1.973, 5.939, 9.23], [0.001, 5.963, 10.665], [3.961, 0.021, 0.705], [5.959, 0.005, 2.113], [5.939, 1.971, 3.552], [3.955, 1.974, 4.965], [3.956, -0.001, 6.389], [5.936, -0.0, 7.806], [5.941, 1.974, 9.231], [3.957, 1.978, 10.641], [3.961, 3.933, 0.705], [5.932, 3.951, 2.141], [5.936, 5.942, 3.543], [3.957, 5.939, 4.964], [3.956, 3.957, 6.389], [5.941, 3.957, 7.812], [5.941, 5.939, 9.231], [3.956, 5.935, 10.641], [0.001, -0.0, 12.058], [1.95, 0.002, 13.454], [1.973, 1.971, 14.896], [-0.008, 1.975, 16.316], [7.915, 3.957, 12.06], [1.977, 3.955, 13.482], [1.97, 5.943, 14.887], [-0.001, 5.94, 16.319], [3.957, -0.0, 12.059], [5.965, 0.001, 13.449], [5.94, 1.971, 14.884], [3.964, 1.971, 16.307], [3.956, 3.957, 12.062], [5.937, 3.956, 13.478], [5.945, 5.943, 14.883], [3.959, 5.944, 16.297], [7.907, 7.917, 17.747], [1.983, 7.922, 19.15], [2.002, 1.986, 20.578], [7.912, 1.985, 21.992], [7.905, 7.9, 23.326], [1.959, 7.907, 24.685], [1.974, 2.01, 26.065], [7.914, 1.99, 27.499], [7.908, 3.955, 17.731], [1.979, 3.951, 19.134], [1.973, 5.931, 20.542], [7.89, 5.929, 21.952], [0.016, 3.971, 23.349], [1.985, 3.963, 24.663], [2.006, 5.903, 26.082], [7.89, 5.925, 27.466], [3.965, 7.91, 17.736], [5.932, 7.893, 19.184], [5.912, 1.991, 20.58], [3.958, 2.011, 21.962], [3.965, 0.019, 23.296], [5.954, 7.885, 24.715], [5.94, 1.984, 26.089], [3.957, 1.985, 27.489], [3.963, 3.962, 17.719], [5.935, 3.98, 19.16], [5.939, 5.925, 20.552], [3.979, 5.903, 21.927], [3.938, 3.942, 23.32], [5.927, 3.985, 24.691], [5.91, 5.929, 26.104], [3.979, 5.929, 27.458], [7.911, 7.908, 28.892], [1.99, 7.908, 30.288], [2.011, 1.974, 31.714], [7.915, 1.951, 33.12], [7.905, 3.965, 28.91], [1.986, 3.964, 30.298], [1.975, 5.941, 31.711], [7.885, 5.963, 33.112], [3.962, 7.877, 28.859], [5.926, 7.887, 30.313], [5.904, 1.973, 31.723], [3.957, 1.977, 33.11], [3.968, 3.994, 28.877], [5.93, 3.986, 30.332], [5.938, 5.943, 31.709], [3.984, 5.935, 33.09]]}, "run_times": ["r²SCAN+rVV10 relaxation of a strained layer in VASP, 2 runs (32 atoms): 1,491 to 2,747 s each on 16 vCPUs (AMD EPYC).", "r²SCAN and HSE06 levels of a strained layer in VASP, 2 runs (32 atoms): 2,675 to 3,359 s each on 16 vCPUs (AMD EPYC).", "r²SCAN levels of a strained layer, without and with spin–orbit coupling, in VASP, 2 runs (32 atoms): 682 to 1,064 s each on 16 vCPUs (Intel Xeon).", "r²SCAN relaxation of the superlattice in VASP (96 atoms): 1,548 s on 60 vCPUs (AMD EPYC)."]}